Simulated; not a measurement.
{"formula": "Sr2Nb2O7", "space_group": "Cmc2_1", "property": "infrared spectrum", "method": {"name": "r²SCAN, from the harmonic vibrations at Γ and the Born charges", "program": "dft", "known_error": "In our tests of r²SCAN on 200 measured infrared and Raman lines of 41 crystals, half of the frequencies were within 1.6% and nine in ten within 7%, soft ones worst, but no intensity was compared with a measurement."}, "notes": ["By symmetry, the optical modes are 11A2, seen in Raman spectra alone; and 21A1 + 10B1 + 21B2, seen in both Raman and infrared spectra.", "The lines are at their harmonic, transverse frequencies. Stability away from Γ wasn't calculated. Only some are described one by one, mostly the strongest. Intensities are areas, averaged over directions and for a mole of the formula as it's written. A relative one has the largest as 100. Brackets give the direction of the field that is absorbed. Only the main shares of the kinetic energy are given. A line with no motion named may still stretch bonds.", "The remaining notes are on the crystal's structure and ground state.", "In a wide-gap oxide of Ti, V, Nb, Ta, Mo or W, the gap in r²SCAN is typically 0 to 15% below the measured edge of absorption, by our tests."], "values": {"infrared_active_lines": 52, "strongest_line_cm-1": 168, "its_intensity_km_per_mol": 3242, "total_intensity_km_per_mol": 15467, "highest_polar_longitudinal_frequency_cm-1": 867, "lines": [{"frequency_cm-1": 49, "symmetry": "B2 (∥ b)", "relative_intensity": 3, "raman_active": true, "kinetic_energy": "Sr 41%, Nb 36%, O 23%"}, {"frequency_cm-1": 101, "symmetry": "B1 (∥ a)", "relative_intensity": 21, "raman_active": true, "kinetic_energy": "Sr 53%, Nb 38%"}, {"frequency_cm-1": 168, "symmetry": "B1 (∥ a)", "relative_intensity": 100, "raman_active": true, "kinetic_energy": "O 72%, Nb 20%", "motion": "stretches Nb–O"}, {"frequency_cm-1": 293, "symmetry": "A1 (∥ c)", "relative_intensity": 20, "raman_active": true, "kinetic_energy": "O 77%, Nb 21%"}, {"frequency_cm-1": 362, "symmetry": "B2 (∥ b)", "relative_intensity": 30, "raman_active": true, "kinetic_energy": "O 71%, Nb 27%"}, {"frequency_cm-1": 549, "symmetry": "B2 (∥ b)", "relative_intensity": 32, "raman_active": true, "kinetic_energy": "O 93%", "motion": "stretches Nb–O"}, {"frequency_cm-1": 555, "symmetry": "B1 (∥ a)", "relative_intensity": 42, "raman_active": true, "kinetic_energy": "O 100%", "motion": "stretches Nb–O"}, {"frequency_cm-1": 583, "symmetry": "A1 (∥ c)", "relative_intensity": 55, "raman_active": true, "kinetic_energy": "O 94%", "motion": "stretches Nb–O"}, {"frequency_cm-1": 677, "symmetry": "B2 (∥ b)", "relative_intensity": 20, "raman_active": true, "kinetic_energy": "O 89%", "motion": "stretches Nb–O"}, {"frequency_cm-1": 859, "symmetry": "B2 (∥ b)", "relative_intensity": 0, "raman_active": true, "kinetic_energy": "O 93%", "motion": "stretches Nb–O"}], "all_absorbing_lines_cm-1": [49, 56, 66, 81, 84, 95, 101, 106, 129, 130, 136, 138, 149, 157, 166, 168, 170, 186, 191, 230, 239, 244, 247, 276, 289, 293, 293, 304, 318, 328, 334, 362, 368, 368, 376, 396, 414, 427, 446, 463, 503, 549, 555, 583, 611, 673, 677, 713, 801, 844, 856, 859], "their_relative_intensities": [3, 2, 4, 2, 1, 2, 21, 4, 8, 1, 0, 6, 0, 0, 5, 100, 4, 1, 0, 4, 0, 0, 2, 8, 0, 17, 20, 7, 0, 0, 12, 30, 0, 5, 1, 2, 1, 4, 4, 1, 13, 32, 42, 55, 14, 5, 20, 0, 10, 4, 0, 0]}, "structure": {"cell": {"a": 3.961, "b": 26.88, "c": 5.736}, "sites": [["Sr", "4a", 0, 0.0515, 0], ["Sr", "4a", 0, 0.2078, 0.4339], ["Nb", "4a", 0, 0.3383, 0.4677], ["Nb", "4a", 0, 0.4419, 0.9989], ["O", "4a", 0, 0.0486, 0.5265], ["O", "4a", 0, 0.1508, 0.0029], ["O", "4a", 0, 0.2855, 0.6798], ["O", "4a", 0, 0.3001, 0.2056], ["O", "4a", 0, 0.3895, 0.7947], ["O", "4a", 0, 0.4073, 0.3027], ["O", "4a", 0, 0.4924, 0.752]], "relaxed_in": "r²SCAN", "starting_structure": "a measured one from the Crystallography Open Database"}, "ground_state": {"method": "r²SCAN", "program": "dft", "energy_above_hull_meV_per_atom": 0, "magnetic_order": "none"}, "notes_on_the_results": {"notes": ["The Born charges, as means over directions and each element's atoms, are 2.60 for Sr, 6.67 for Nb and −2.65 for O."]}, "run_times": {"this_property": ["r²SCAN DFPT Γ-point phonons, permittivity and Born charges with their ground state (22 atoms, 40 k-points, 120-point k-mesh for the field's response in a reduced basis): 9.2 min on 16 vCPUs (AMD EPYC)."]}}